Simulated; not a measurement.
{"formula": "Sr2Ti2O5", "space_group": "Imma", "property": "magnetic ground state among collinear orders", "method": {"name": "r²SCAN", "program": "dft", "known_error": "On oxides and halides that come out as metals without a U in our tests, it told rightly whether a magnet has a net moment or is an antiferromagnet in 25 of 44, and gave moments to 32 of 38 that have no magnetic order. Its competing phases and elements may have used any of our builds. Put on one zero, their energies agreed within 0.13 meV per atom in nine of ten, but about one magnetic run in fifty ended in another state."}, "notes": ["The moments are spins alone, and a site's is that within a sphere whose radius is about 0.4 of its atom's shortest bond.", "A label such as Ti1 counts that element's sites, in the structure's order.", "The polarisation is averaged over about 0.1 eV.", "Without a U, r²SCAN can turn an insulating oxide or halide with moments into a metal.", "r²SCAN can give a metal moments that are too large, or that the real one lacks, and can choose the wrong order."], "caution": "Some of these results are doubtful; see the notes after them.", "structure": {"cell": {"a": 5.584, "b": 15.636, "c": 5.561}, "sites": [["Sr", "8h", 0, 0.1174, 0.4999], ["Ti", "4a", 0, 0, 0], ["Ti", "4e", 0, 0.25, 0.0188], ["O", "4c", 0.25, 0.25, 0.25], ["O", "8g", 0.25, 0.007, 0.25], ["O", "8h", 0, 0.1286, 0.9667]], "relaxed_in": "r²SCAN", "starting_structure": "a calculated one from the Open Quantum Materials Database"}, "values": {"magnetic_order": "ferromagnetic", "kind_of_order_is_decided_in_this_method": false, "net_moment_μB_per_formula_unit": 0.99, "magnetisation_T": 0.095, "spin_polarisation_at_fermi_level_percent": 80, "list_of_orders": [{"order": "parallel spins", "energy_meV_per_magnetic_atom": -4.1}, {"order": "spins opposed in half of the Ti2–Ti2 pairs at 3.79 Å (0.3 μB on only half of the Ti)", "energy_meV_per_magnetic_atom": 2.0}, {"order": "spins opposed in none of the Ti2–Ti2 pairs at 3.79 Å and half of the Ti1–Ti2 pairs at 3.91 Å", "energy_meV_per_magnetic_atom": 7.5}]}, "ground_state": {"method": "r²SCAN", "program": "dft", "energy_above_hull_meV_per_atom": 70}, "notes_on_the_results": {"notes": ["By their coarse meshes of k-points, the list's energies can be several meV off.", "In r²SCAN+U the crystal comes out antiferromagnetic instead.", "Another structure of this formula, one from OQMD in space group P4/mmm, lies 7 meV per atom below the crystal.", "The magnetic order is undecided, since no other order was obtained on this structure. The values are for the one that reached it. The pairs that O bridges at over 140° are Ti–O–Ti at 3.80 to 3.94 Å (166 to 180°).", "This is the lowest state found from 12 collinear starts. The list's distances and energies, per magnetic atom, are from rougher runs with fewer k-points, on the structure to which parallel spins first relaxed. The lowest of them is this state. The list leaves out further states, from +7.3 up. The atoms that count as magnetic here are 3/4 of the Ti.", "Parallel spins gain 8.8 meV per magnetic atom by a distortion that changes the crystal's symmetry, to which an opposed start led. No other order was obtained there, so none is compared with it.", "A distortion to a lower symmetry shifts atoms by up to 0.08 Å, which is averaged out in the structure that is given. Before that averaging, half of Ti2 has 4 O (2 at 1.92 and 2 at 1.93 Å) and half has 4 O (2 at 1.87 and 2 at 1.92 Å)."]}}